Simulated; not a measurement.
{"formula": "Ag2MgO4", "space_group": "I4_1/a", "property": "surface energy and band edges", "of": {"face": "(2 1 1)", "terminations": ["Ag, with O at 0.62 Å beneath it as cut", "2 O, with MgO at 0.26 Å beneath it as cut"]}, "method": {"name": "r²SCAN on a slab, with HSE06 for the band edges that are marked so", "program": "dft", "known_error": "We haven't tested such a face's values against measurement."}, "notes": ["The surface stress is rough: in our test on one face of a metal, it went from 0.8 to 1.9 N/m with the mesh and the thickness.", "The cut breaks 9.2 Mg–O (2.15 to 2.52 Å) and 6.1 Ag–O (1.99 to 2.01 Å) bonds per nm², for the two new faces together.", "The slab's two sides differ, so its energy and stress are their means, and any pair of numbers is in the order of the terminations.", "The slab is bare and stoichiometric. A learned potential (PET-OMat) chose its cut and starting positions, from which r²SCAN relaxed it, with its middle held. A reconstruction may have been missed.", "The remaining notes are on the crystal's structure and ground state.", "In our tests on oxides and fluorides of Cu or Ag that is beyond divalent, the gap in r²SCAN was typically 45 to 65% narrower than HSE06's, which may itself be too wide."], "caution": "Some of these results are doubtful; see the notes after them.", "values": {"mean_surface_energy_J_per_m2": 1.01, "ionisation_energy_eV": null, "electron_affinity_eV": null, "mean_tensile_surface_stress_averaged_over_directions_N_per_m": 1.6, "outer_atoms_move_out_from_slab_middle_A": [{"Ag": -0.72}, {"O": -0.08}]}, "structure": {"origin_choice": 2, "cell": {"a": 5.626, "c": 10.077}, "sites": [["Ag", "8c", 0, 0, 0], ["Mg", "4b", 0, 0.25, 0.625], ["O", "16f", 0.1757, 0.0654, 0.8303]], "relaxed_in": "r²SCAN", "starting_structure": "a calculated one from the Alexandria database", "slab": {"atoms": 112, "thickness_A": 19.5, "surface_cell": {"a": 6.42, "b": 10.22, "gamma": 95.5}}}, "ground_state": {"method": "r²SCAN", "program": "dft", "energy_above_hull_meV_per_atom": 88, "magnetic_order": "none"}, "notes_on_the_results": {"notes": ["Once relaxed, the slab seems to have an electric field inside, which tilts its levels from one face to the other. So its levels are unreliable, and aren't given as values.", "Relaxing forms new O–O bonds of 1.44 Å.", "It moves O atoms by up to 1.4 Å, so the values are of a face that has rearranged, and may no longer end as it was cut.", "The slab has next to no gap, because its faces have states of their own or charge passes between them. Moments or a larger reconstruction could open a gap and lower the energy.", "Another cut of this face gives 0.95 J/m², as the mean of its two sides."]}, "run_times": {"this_property": ["The learned potential PET-OMat, first guess at the structure, which DFT may not use (14 atoms): 10 s on 4 vCPUs (AMD EPYC).", "The learned potential PET-OMat, screening and relaxations of candidate slabs, 3 runs (at most 128 atoms): from 2.6 min (1 face) to 8.9 min (12 faces) on 16 vCPUs (AMD EPYC), summing to 14 min.", "r²SCAN single point, 25 runs: from 8 s (28 atoms, 40 k-points) to 11 min (140 atoms, 54 k-points, cell with vacuum) on 16 vCPUs (AMD EPYC), summing to 85 min.", "r²SCAN single point, 3 runs: from 13 s (14 atoms, 80 k-points) to 22 s (28 atoms, 40 k-points) on 4 vCPUs (AMD EPYC), summing to 49 s.", "r²SCAN relaxation in a fixed cell, 10 runs (cell with vacuum): from 48 s (84 atoms, 6 k-points, 6 steps) to 14 min (140 atoms, 28 k-points, 10 steps) on 16 vCPUs (AMD EPYC), summing to 42 min.", "r²SCAN single point with band energies, 2 runs (112 atoms, 54 k-points, bands at 17 k-points, cell with vacuum): 7.0 to 8.1 min each on 16 vCPUs (AMD EPYC).", "r²SCAN single point with band energies, 2 runs (14 atoms, bands at 1 k-point): 7 s (4×4×4 k-mesh) and 8 s (5×5×5 k-mesh) on 4 vCPUs (AMD EPYC).", "HSE06 single point with band energies (14 atoms, 5×5×5 k-mesh, bands at 1 k-point): 27 s on 16 vCPUs (AMD EPYC).", "HSE06 single point, 2 runs (70 atoms, 8 k-points, cell with vacuum): 5.5 to 6.1 min each on 16 vCPUs (AMD EPYC).", "Together these used 45 vCPU-hours.", "These runs were for 6 cuts of its faces together."]}}